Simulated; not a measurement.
{"formula": "Cs3KCl4", "space_group": "Cmmm", "property": "orbital make-up of the electronic states", "method": {"name": "r²SCAN+rVV10, with Löwdin's projections of the states", "program": "our DFT code", "known_error": "In our tests on 61 crystals, our DFT code and VASP agreed within 0.05 eV on a centre and 1 point on a share nine times in ten, but another choice of orbitals often changes a share by 10 to 60% of itself, and typically moves a centre by 0.1 eV, or by 0.3 for an early metal's d and 0.7 for a metal's p."}, "notes": ["Our DFT code projects the states on free atoms' orbitals, made orthogonal by Löwdin's method, and our own script averages over energy, so counts and shares are approximate.", "A shell's centre is the mean energy of the middle 80% of its filled states, over all its element's atoms, and its marks are the means around their 10% and 90% points. Its count includes its share of the bonds, so a formally empty shell has one too.", "Energies are from the valence-band top, and states are counted down to −17 eV. A shell may have gaps between its marks, so its centre is a mean and needn't be a level. Weight in a distant band can pull a mark far out, and the centre too.", "The shares of the highest filled and the lowest empty state are means over any states that are degenerate with them. Those within 0.3 eV can differ, since a flatter band nearby can outweigh that state.", "The empty d shell of Cs isn't projected on, so the other atoms' shares take in part of that weight.", "These states are calculated without spin–orbit coupling, which would split Cs 5p.", "The remaining notes are on the crystal's structure and ground state.", "The gap of a halide in r²SCAN+rVV10 is typically 25 to 35% too narrow, by our tests."], "caution": "Some of these results are doubtful; see the notes after them.", "structure": {"cell": {"a": 9.609, "b": 13.53, "c": 4.767}, "sites": [["Cs", "2a", 0, 0, 0], ["Cs", "4f", 0.25, 0.25, 0.5], ["K", "2b", 0.5, 0, 0], ["Cl", "4h", 0.2688, 0, 0.5], ["Cl", "4i", 0, 0.261, 0]], "relaxed_in": "r²SCAN+rVV10", "starting_structure": "a calculated one from the Alexandria database"}, "values": {"filled_shells": {"Cs 5p": {"electrons_per_atom": 6.0, "centre_eV": -5.88, "lower_mark_eV": -6.3, "upper_mark_eV": -5.5}, "K 3p": {"electrons_per_atom": 6.0, "centre_eV": -11.2, "lower_mark_eV": -11.2, "upper_mark_eV": -11.2}, "Cl 3p": {"electrons_per_atom": 5.8, "centre_eV": -0.4, "lower_mark_eV": -0.7, "upper_mark_eV": -0.1}}, "shares_within_0.3_eV_of_the_valence_band_top_percent": {"Cl 3p": 95, "the rest": 5}, "shares_within_0.3_eV_of_the_conduction_band_bottom_percent": {"Cl 3p": 2, "the rest": 98}, "shares_of_the_highest_filled_state_percent": {"Cl 3p": 93, "the rest": 7}, "shares_of_the_lowest_empty_state_percent": {"the rest": 100}}, "ground_state": {"method": "r²SCAN+rVV10", "program": "our DFT code", "energy_above_hull_meV_per_atom": 47, "magnetic_order": "none"}, "notes_on_the_results": {"notes": ["The highest energy at which Cs 5p holds most of the states is −5.52 eV, and the next band begins 4.55 eV above that. The highest energy at which K 3p holds most of the states is −11.12 eV, and the next band begins 4.70 eV above that.", "The rest of the states lies in shells that aren't named, such as most elements' outer s, or in no orbital, as between the atoms. At the conduction-band bottom it is so large that the named shells are a poor description. Most metals' empty p shells aren't projected on, so their neighbours' counts and shares take in part of that weight."]}, "run_times": {"this_property": ["Our DFT code, r²SCAN+rVV10 single point with density of states (8 atoms, 96 k-points, 588-point k-mesh for the density of states): 19 s on 16 vCPUs (Intel Xeon)."]}}